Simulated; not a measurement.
{"formula": "LaFeP2", "space_group": "P4/nmm", "property": "plasma frequency and Fermi velocity", "method": {"name": "r²SCAN", "program": "The DFT code and BoltzTraP2 26.3.1", "known_error": "In our tests on 28 metals, its plasma frequencies missed the measured ones by 13% in the median and were mostly too high, most of all in the magnets Fe and FeSn, at 1.7 and 2.6 times the measured."}, "notes": ["BoltzTraP2 interpolated the bands from 6084 irreducible k-points. The sums over the Fermi surface are at 300 K, without spin–orbit coupling, averaged over magnetic domains. The plasma frequency is Drude's, unscreened. All electrons are taken to have one mean free path λ, which isn't calculated. Correlations that make electrons heavier are left out.", "These are the figures of the magnetic order that is given, and can change much with that order.", "The remaining notes are on the crystal's structure and ground state.", "r²SCAN puts the magnetic metals Cr, Fe and Co too low in energy beside many of their compounds, so one that has been made can seem unstable, most of all where that element is among its competing phases.", "In square sheets of Fe in tetrahedra, r²SCAN gives moments that are too large, and often a gap. Real crystals with such sheets are mostly metals, with smaller moments or, as in FeSe and LiFeAs, no magnetic order.", "r²SCAN can give a metal moments that are too large, or that the real one lacks, and can choose the wrong order."], "caution": "The crystal's structure or ground state is in some doubt; see the notes after the results.", "structure": {"origin_choice": 2, "cell": {"a": 3.805, "c": 10.401}, "sites": [["La", "2c", 0.25, 0.25, 0.2733], ["Fe", "2a", 0.75, 0.25, 0], ["P", "2b", 0.75, 0.25, 0.5], ["P", "2c", 0.25, 0.25, 0.874]], "relaxed_in": "r²SCAN", "starting_structure": "a guess, made by putting other elements into a known structure and scaling its cell"}, "values": {"plasma_frequency_eV": 3.04, "rms_fermi_velocity_1e5_m_per_s": 3.59, "resistivity_times_mean_free_path_1e-16_ohm_m2": 25.1, "lowest_plasma_frequency_eV": 1.37, "highest_plasma_frequency_eV": 3.59, "resistivity_times_mean_free_path_along_best_axis_1e-16_ohm_m2": 19.3, "resistivity_times_mean_free_path_along_worst_axis_1e-16_ohm_m2": 63.9}, "ground_state": {"method": "r²SCAN", "program": "dft", "energy_above_hull_meV_per_atom": 159, "magnetic_order": "antiferromagnetic"}, "notes_on_the_results": {"notes": ["The plasma frequency is 3.59 eV in the ab plane and 1.37 along c, with a root mean square of 3.04. On their own k-mesh, these sums have 0.52 states per eV and atom at the Fermi level.", "The resistivity times λ is 19.3 × 10⁻¹⁶ Ω m² in the ab plane and 63.9 along c, with a harmonic mean of 25.1.", "The remaining notes are on the crystal's structure and ground state.", "The crystal's relaxation moved far from the starting structure.", "In its magnetic order, a distortion strains the crystal by up to 1.0%, which is averaged out in the structure that is given."]}, "run_times": {"this_property": ["r²SCAN single point with band energies, 25 runs (16 atoms, 320 k-points, spin-polarised): from 27 s (bands at 50 k-points) to 2.2 min (bands at 553 k-points) on 16 vCPUs (AMD EPYC), summing to 29 min.", "BoltzTraP2, band interpolation and Boltzmann transport, 5 runs (16 atoms, 18 bands): from 4 s (50 irreducible k-points) to 34 s (2,236 irreducible k-points) on 4 vCPUs (AMD EPYC), summing to 61 s.", "BoltzTraP2, band interpolation and Boltzmann transport (16 atoms, 18 bands, 6,084 irreducible k-points): 2.4 min on 32 vCPUs (AMD EPYC).", "Together these used 9.1 vCPU-hours."]}}